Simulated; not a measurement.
{"subject": "Diffusion of Cu in place of Ni, with one Ni vacancy, along the coincidence interface of NiAl(110) with Ta-terminated WC-type TaN(0001)", "series": ["Vacancies, alone or with a guest, diffusing along the coincidence interface of NiAl(110) with Ta-terminated WC-type TaN(0001), in which the moving element changes", "Diffusion of Cu in place of Ni, with one Ni vacancy, along interfaces of NiAl (CsCl type), in which the liner or cap changes"], "method": "Plane-wave PAW r²SCAN, at a cutoff of 510 eV, with no spin–orbit coupling, zero-point energy, tunnelling or entropy. The periodic cell has 296 sites and one defect, 11.8 Å from its images. Its size is fixed, as are the atoms at its second interface, 12.5 Å away through the NiAl and 11.0 Å on the other side. The perfect crystal's cell has 128 sites, and meshes that are about as dense. A learned potential proposed the defect's forms and the hops between them, some of several atoms at once, from 4.5 Å into the NiAl, where heights are negative, to 1.0 Å beyond the interface. The guest wasn't tried on the sites of the TaN or inside that, where it may lie lower. An optimiser of ours then relaxed on r²SCAN's forces the forms that might be lowest, and the forms and saddles of the lowest routes, aiming at 0.03 eV/Å, on 3 k-points and with a Gaussian smearing of 0.25 eV. Those runs had no spin. It passed by those of the host's hops that the potential, corrected by the case's DFT results, put about 0.3 eV or more under their route's top. For some lesser hop it found only a path that stays under the route's top, and no saddle. Hops in which atoms pass from site to site in a ring round the cell, or that take an antisite about half its width from the rest of the defect, were left out. Each relaxed hop was traced from end to end, in steps that move no atom by more than about 1 Å, so a short one may have no points but its ends and its top. No frequencies were calculated. Each energy is a single point on 17 k-points, with a search for lower electronic states, extrapolated from a smearing of 0.15 eV. There the program solves a few k-points and interpolates to the rest, and the search's trials take a coarser mesh. The other methods are such single points on r²SCAN's deciding structures, on 17 k-points, scaled to their own volume of NiAl: PBEsol (480 eV, lengths × 0.9993) and RPBE (480 eV, lengths × 1.0186). Lengths, charges and moments are r²SCAN's. A route is a chain of hops that carries Cu on without end, at least partly along the named direction, and its migration barrier is its highest point over that defect's lowest form. A guest and its vacancy or extra atom travel together, within about half the cell's width, so routes on which they part are left out. Of the host's atoms only Ni was sent from site to site, so forms and routes with antisites weren't sought, though any that turned up count. They could raise or lower the barrier. Each migration barrier counts from the lowest state in its own cell, so where the interface binds the mover it can have a higher one than the crystal and still carry more.", "known_errors": "In random cases without a gap, a second search, twice as hard and on another potential, changed the easiest direction's value by 0.03 eV on average (2% of the mean value), and by over 0.1 eV in 4 of 32, and the other direction's by 0.02 eV on average (1% of the mean value), and by over 0.1 eV in 3 of 32. In tests, mostly of metals' grain boundaries, a new search in a cell of about twice the area changed the easiest direction's value by 0.15 eV on average (8% of the mean value), and by over 0.1 eV in 7 of 12, and the other direction's by 0.13 eV on average (6% of the mean value), and by over 0.1 eV in 3 of 11. One ordered boundary or interface at 0 K isn't a real one, which is more disordered and has many routes. ", "lab_check": "This sort missed its lab check, of activation energies along wires' interfaces. Differences between liners or caps were off by 0.39 eV, or 128% of their measured size. Real liners and caps are often amorphous, and ours are crystals.", "clean_interface": {"method": "r²SCAN", "surface_cells_of_wire_and_partner": [13, 20], "angle_between_their_shortest_lattice_vectors_deg": 16.1, "wire_strain_percent": 0, "partner_principal_strains_percent": [1.5, -0.6], "wire_thickness_A": 12.5, "partner_thickness_A": 11.0, "wire_atoms_in_a_full_layer": 26, "wire_atoms_added_at_the_interface": 0, "wires_outer_layers": [{"atoms": 26, "spacing_from_the_partners_first_layer_A": 2.31}], "pairs_across_the_interface": {"Al-N": {"shortest_A": 3.79}, "Al-Ta": {"shortest_A": 2.63, "within_3.49_A": {"pairs_per_nm2": 24.5, "mean_A": 2.92}}, "Ni-N": {"shortest_A": 3.62}, "Ni-Ta": {"shortest_A": 2.47, "within_3.53_A": {"pairs_per_nm2": 26.5, "mean_A": 2.9}}}, "work_of_separation_J_m2": 4.13, "work_of_parting_one_layer_within_the_wire_J_m2": 3.11, "found_by": "learned potentials' searches over translations and the number of the wire's formula units, with the lowest forms relaxed in r²SCAN. The orientation and termination were chosen, and the interface was kept sharp."}, "doubts": ["Some of these results are doubtful; see the notes after them."], "in_the_perfect_crystal": [{"defect": "Cu in place of Ni, with one Ni vacancy", "searched": {"PET-MAD": {"starts": 20, "forms": 4, "paths": 13}, "r²SCAN": {"forms": 4, "paths": 2}}, "forms": [{"form": "A", "Cu": {"neighbours_A": {"Al": [2.5, 2.5, 2.5, 2.52, 2.52, 2.52, 2.53, 2.55], "Ni": [2.85, 2.85, 2.85, 2.89, 2.89, 2.89]}, "next_atom_beyond_those_A": 4.03, "Voronoi_volume_A3": 12.2, "from_the_nearest_Ni_site_A": 0.03, "Bader_charge_e": -1.44}, "emptiest_Ni_site_before_it_was_emptied": {"neighbours_A": {"Al": [2.48, 2.48, 2.48, 2.48, 2.48, 2.48, 2.48, 2.48], "Ni": [2.86, 2.86, 2.86, 2.86, 2.86, 2.86]}, "next_atom_beyond_those_A": 4.05, "Voronoi_volume_A3": 11.7}, "nearest_atom_to_that_site_now_A": 2.38, "Cu_to_that_A": 4.93, "over_the_lowest_form_eV": {"r²SCAN": 0.0}}, {"form": "B", "Cu": {"neighbours_A": {"Al": [2.5, 2.51, 2.52, 2.52, 2.52, 2.52, 2.53, 2.53], "Ni": [2.85, 2.85, 2.86, 2.86, 2.89, 2.89]}, "next_atom_beyond_those_A": 4.02, "Voronoi_volume_A3": 12.1, "from_the_nearest_Ni_site_A": 0.03, "Bader_charge_e": -1.38}, "emptiest_Ni_site_before_it_was_emptied": {"neighbours_A": {"Al": [2.48, 2.48, 2.48, 2.48, 2.48, 2.48, 2.48, 2.48], "Ni": [2.86, 2.86, 2.86, 2.86, 2.86, 2.86]}, "next_atom_beyond_those_A": 4.05, "Voronoi_volume_A3": 11.7}, "nearest_atom_to_that_site_now_A": 2.4, "Cu_to_that_A": 4.02, "over_the_lowest_form_eV": {"r²SCAN": 0.0}}, {"form": "C", "Cu": {"neighbours_A": {"Al": [2.51, 2.51, 2.51, 2.51, 2.51, 2.51, 2.51, 2.51], "Ni": [2.83, 2.83, 2.88, 2.88, 2.88, 2.88]}, "next_atom_beyond_those_A": 4.05, "Voronoi_volume_A3": 12.1, "from_the_nearest_Ni_site_A": 0.0, "Bader_charge_e": -1.45}, "emptiest_Ni_site_before_it_was_emptied": {"neighbours_A": {"Al": [2.48, 2.48, 2.48, 2.48, 2.48, 2.48, 2.48, 2.48], "Ni": [2.86, 2.86, 2.86, 2.86, 2.86, 2.86]}, "next_atom_beyond_those_A": 4.05, "Voronoi_volume_A3": 11.7}, "nearest_atom_to_that_site_now_A": 2.42, "Cu_to_that_A": 5.73, "over_the_lowest_form_eV": {"r²SCAN": 0.05}}, {"form": "D", "Cu": {"neighbours_A": {"Al": [2.5, 2.5, 2.5, 2.5, 2.52, 2.52, 2.52, 2.52], "Ni": [2.82, 2.85, 2.85, 2.85, 2.85]}, "next_atom_beyond_those_A": 4.03, "Voronoi_volume_A3": 12.2, "from_the_nearest_Ni_site_A": 0.03, "Bader_charge_e": -1.69}, "emptiest_Ni_site_before_it_was_emptied": {"neighbours_A": {"Al": [2.48, 2.48, 2.48, 2.48, 2.48, 2.48, 2.48, 2.48], "Ni": [2.86, 2.86, 2.86, 2.86, 2.86, 2.86]}, "next_atom_beyond_those_A": 4.05, "Voronoi_volume_A3": 11.7}, "nearest_atom_to_that_site_now_A": 2.43, "Cu_to_that_A": 2.9, "over_the_lowest_form_eV": {"r²SCAN": 0.08}}], "main_hops": [{"hop": 1, "between_forms": ["D", "D"], "atoms_that_move_A": [["Cu", 2.93]], "Cu_at_the_top": {"neighbours_A": {"Al": [2.28, 2.28, 2.29, 2.29]}, "next_atom_beyond_those_A": 3.2, "Voronoi_volume_A3": 15.7}, "top_over_its_two_ends_eV": {"r²SCAN": [2.32, 2.32]}, "top_over_the_lowest_form_eV": {"r²SCAN": 2.4}}, {"hop": 2, "between_forms": ["B", "D"], "atoms_that_move_A": [["Ni", 2.95]], "Ni_at_the_top": {"neighbours_A": {"Al": [2.2, 2.23, 2.27, 2.32]}, "next_atom_beyond_those_A": 3.03, "Voronoi_volume_A3": 15.3}, "top_over_its_two_ends_eV": {"r²SCAN": [2.82, 2.74]}, "top_over_the_lowest_form_eV": {"r²SCAN": 2.82}}], "lowest_route_in_any_direction": {"hops_in_a_repeat": 5, "repeat_A": 2.86, "highest_hop": 2, "migration_barrier_eV": {"r²SCAN": 2.82, "PBEsol": 2.67, "RPBE": 2.41}}}], "at_the_interface": [{"defect": "Cu in place of Ni, with one Ni vacancy", "searched": {"PET-MAD": {"starts": 292, "forms": 288, "paths": 1076}, "r²SCAN": {"forms": 69, "paths": 45, "further_tops_looked_at": 11}}, "forms": [{"form": "A", "Cu": {"height_A": -1.1, "neighbours_A": {"Ni": [2.48, 2.79, 2.85, 3.06], "Al": [2.51, 2.52, 2.53, 2.59, 2.64, 2.79], "Ta": [2.8, 2.83, 2.86]}, "next_atom_beyond_those_A": 3.99, "Voronoi_volume_A3": 13.4, "from_the_nearest_Ni_site_A": 0.2}, "emptiest_Ni_site_before_it_was_emptied": {"height_A": -1.25, "neighbours_A": {"Al": [2.38, 2.41, 2.46, 2.47, 2.56, 2.61], "Ta": [2.47], "Ni": [2.71, 2.76, 2.81]}, "next_atom_beyond_those_A": 3.08, "Voronoi_volume_A3": 12.8}, "nearest_atom_to_that_site_now_A": 1.97, "Cu_to_that_A": 3.79, "over_the_lowest_form_eV": {"r²SCAN": 0.0}}, {"form": "B", "Cu": {"height_A": -1.02, "neighbours_A": {"Ni": [2.51, 2.75, 2.91, 3.16], "Al": [2.54, 2.55, 2.57, 2.65, 2.66, 2.78], "Ta": [2.74, 2.78, 2.83]}, "next_atom_beyond_those_A": 3.67, "Voronoi_volume_A3": 13.5, "from_the_nearest_Ni_site_A": 0.16}, "emptiest_Ni_site_before_it_was_emptied": {"height_A": -1.28, "neighbours_A": {"Al": [2.36, 2.4, 2.44, 2.45, 2.51, 2.64], "Ta": [2.48], "Ni": [2.71, 2.76, 2.84]}, "next_atom_beyond_those_A": 3.03, "Voronoi_volume_A3": 12.7}, "nearest_atom_to_that_site_now_A": 1.97, "Cu_to_that_A": 3.85, "over_the_lowest_form_eV": {"r²SCAN": 0.03}}, {"form": "C", "Cu": {"height_A": -1.13, "neighbours_A": {"Ni": [2.44, 2.51, 2.82, 3.18], "Al": [2.46, 2.49, 2.53, 2.53, 2.65, 2.92], "Ta": [2.67, 2.83, 3.1]}, "next_atom_beyond_those_A": 3.79, "Voronoi_volume_A3": 13.0, "from_the_nearest_Ni_site_A": 0.16}, "emptiest_Ni_site_before_it_was_emptied": {"height_A": -1.28, "neighbours_A": {"Al": [2.36, 2.4, 2.44, 2.45, 2.51, 2.64], "Ta": [2.48], "Ni": [2.71, 2.76, 2.84]}, "next_atom_beyond_those_A": 3.03, "Voronoi_volume_A3": 12.7}, "nearest_atom_to_that_site_now_A": 1.99, "Cu_to_that_A": 4.69, "over_the_lowest_form_eV": {"r²SCAN": 0.05}}, {"form": "D", "Cu": {"height_A": -1.1, "neighbours_A": {"Al": [2.45, 2.49, 2.49, 2.5, 2.67, 2.73], "Ta": [2.59, 2.87], "Ni": [2.65, 2.8, 3.07]}, "next_atom_beyond_those_A": 3.16, "Voronoi_volume_A3": 13.4, "from_the_nearest_Ni_site_A": 0.08}, "emptiest_Ni_site_before_it_was_emptied": {"height_A": -3.35, "neighbours_A": {"Al": [2.33, 2.39, 2.44, 2.46, 2.46, 2.53, 2.54, 2.58], "Ni": [2.73, 2.79, 2.82, 2.89]}, "next_atom_beyond_those_A": 2.97, "Voronoi_volume_A3": 11.6}, "nearest_atom_to_that_site_now_A": 2.0, "Cu_to_that_A": 4.38, "over_the_lowest_form_eV": {"r²SCAN": 0.43}}, {"form": "E", "Cu": {"height_A": -1.1, "neighbours_A": {"Al": [2.45, 2.51, 2.51, 2.52, 2.66, 2.67], "Ta": [2.59, 2.9, 3.1], "Ni": [2.68, 2.85, 3.02]}, "next_atom_beyond_those_A": 3.4, "Voronoi_volume_A3": 13.5, "from_the_nearest_Ni_site_A": 0.06}, "emptiest_Ni_site_before_it_was_emptied": {"height_A": -3.2, "neighbours_A": {"Al": [2.46, 2.46, 2.47, 2.47, 2.48, 2.48, 2.49, 2.5], "Ni": [2.76, 2.84, 2.9, 2.93, 3.0, 3.02]}, "next_atom_beyond_those_A": 3.91, "Voronoi_volume_A3": 11.8}, "nearest_atom_to_that_site_now_A": 2.39, "Cu_to_that_A": 4.17, "over_the_lowest_form_eV": {"r²SCAN": 0.6}}, {"form": "F", "Cu": {"height_A": -1.1, "neighbours_A": {"Al": [2.45, 2.46, 2.55, 2.59, 2.63, 2.76], "Ta": [2.66, 2.73], "Ni": [2.76, 2.8, 2.81]}, "next_atom_beyond_those_A": 3.34, "Voronoi_volume_A3": 13.7, "from_the_nearest_Ni_site_A": 0.04}, "emptiest_Ni_site_before_it_was_emptied": {"height_A": -3.2, "neighbours_A": {"Al": [2.46, 2.46, 2.47, 2.47, 2.48, 2.48, 2.49, 2.5], "Ni": [2.76, 2.84, 2.9, 2.93, 3.0, 3.02]}, "next_atom_beyond_those_A": 3.91, "Voronoi_volume_A3": 11.8}, "nearest_atom_to_that_site_now_A": 2.39, "Cu_to_that_A": 3.01, "over_the_lowest_form_eV": {"r²SCAN": 0.74}}, {"form": "G", "Cu": {"height_A": -3.21, "neighbours_A": {"Al": [2.48, 2.49, 2.5, 2.5, 2.53, 2.54, 2.55, 2.55], "Ni": [2.71, 2.84, 2.85, 2.88, 3.02]}, "next_atom_beyond_those_A": 3.93, "Voronoi_volume_A3": 12.3, "from_the_nearest_Ni_site_A": 0.03}, "emptiest_Ni_site_before_it_was_emptied": {"height_A": -1.07, "neighbours_A": {"Al": [2.4, 2.44, 2.52, 2.59, 2.6, 2.74], "Ta": [2.64, 2.7], "Ni": [2.81, 2.82, 2.86, 3.02]}, "next_atom_beyond_those_A": 3.34, "Voronoi_volume_A3": 13.3}, "nearest_atom_to_that_site_now_A": 2.19, "Cu_to_that_A": 3.04, "over_the_lowest_form_eV": {"r²SCAN": 1.48}}], "main_hops": [{"hop": 1, "between_forms": ["one that isn't listed", "one that isn't listed"], "atoms_that_move_A": [["Ni", 2.73]], "Ni_at_the_top": {"height_A": -2.07, "neighbours_A": {"Al": [2.24, 2.27, 2.31, 2.41]}, "next_atom_beyond_those_A": 2.85, "Voronoi_volume_A3": 15.7}, "top_over_the_lowest_form_eV": {"r²SCAN": 3.3}}, {"hop": 2, "between_forms": ["G", "F"], "atoms_that_move_A": [["Cu", 3.02]], "Cu_at_the_top": {"height_A": -2.1, "neighbours_A": {"Al": [2.25, 2.27, 2.31, 2.44], "Ni": [2.58]}, "next_atom_beyond_those_A": 3.0, "Voronoi_volume_A3": 15.6}, "top_over_its_two_ends_eV": {"r²SCAN": [1.82, 2.56]}, "top_over_the_lowest_form_eV": {"r²SCAN": 3.3}}, {"hop": 3, "between_forms": ["one that isn't listed", "E"], "atoms_that_move_A": [["Ni", 3.02]], "Ni_at_the_top": {"height_A": -2.51, "neighbours_A": {"Al": [2.17, 2.2, 2.3, 2.38, 2.58], "Ni": [2.81, 2.82]}, "next_atom_beyond_those_A": 3.12, "Voronoi_volume_A3": 13.9}, "top_over_the_lowest_form_eV": {"r²SCAN": 3.33}}, {"hop": 4, "between_forms": ["D", "E"], "atoms_that_move_A": [["Ni", 2.89], ["Ni", 2.77]], "Ni_at_the_top": {"height_A": -4.12, "neighbours_A": {"Al": [2.17, 2.25, 2.27, 2.35]}, "next_atom_beyond_those_A": 2.92, "Voronoi_volume_A3": 15.1}, "top_over_its_two_ends_eV": {"r²SCAN": [2.96, 2.79]}, "top_over_the_lowest_form_eV": {"r²SCAN": 3.39}}], "lowest_route_along_[001]": {"hops_in_a_repeat": 38, "repeat_A": {"[001]": 14.32, "[1-10]": 4.05}, "highest_hop": 4, "migration_barrier_eV": {"r²SCAN": 3.39, "PBEsol": 3.19, "RPBE": 2.88}}, "lowest_route_along_[1-10]": {"hops_in_a_repeat": 38, "repeat_A": {"[001]": 14.32, "[1-10]": 4.05}, "highest_hop": 4, "migration_barrier_eV": {"r²SCAN": 3.39, "PBEsol": 3.19, "RPBE": 2.88}}}], "result": {"in the perfect crystal": {"migration_barrier_eV": {"r²SCAN": 2.82, "PBEsol": 2.67, "RPBE": 2.41}}, "along [001]": {"migration_barrier_eV": {"r²SCAN": 3.39, "PBEsol": 3.19, "RPBE": 2.88}}, "along [1-10]": {"migration_barrier_eV": {"r²SCAN": 3.39, "PBEsol": 3.19, "RPBE": 2.88}}, "segregation_energy_eV_negative_if_bound": {"r²SCAN": -0.69, "PBEsol": -0.65, "RPBE": -0.59}, "easiest_top_over_the_lowest_state_in_the_perfect_crystal_eV": {"r²SCAN": 2.7, "PBEsol": 2.53, "RPBE": 2.29}, "easiest_direction_less_the_perfect_crystal_eV": {"r²SCAN": 0.56, "PBEsol": 0.52, "RPBE": 0.48}, "agreement": "The methods agree on the sign. In r²SCAN, PBEsol and RPBE the migration barrier is higher along the interface. They span 0.08 eV, or 14% of the largest.", "with_the_segregation_energy_counted": {"about": "That difference plus the segregation energy is the change in the activation energy of the flux that this defect carries, while it's dilute and in equilibrium with the perfect crystal. A strongly bound one soon fills its sites, and then gains less. Another defect may carry more.", "easiest_direction_less_the_perfect_crystal_eV": {"r²SCAN": -0.12, "PBEsol": -0.13, "RPBE": -0.12}, "agreement": "The methods agree on the sign. In r²SCAN, PBEsol and RPBE that flux has a lower activation energy along the interface. They span 0.01 eV, or 8% of the largest."}, "log10_rates": {"about": "The common logarithm of (kT/h) exp(−E/kT), per second, with that migration barrier as E. The prefactor is assumed, and entropies and correlation are left out, so it may be off by a few powers of ten. It's for a defect that is already there.", "at_100_C": {"easiest direction": {"r²SCAN": -32.9, "PBEsol": -30.2, "RPBE": -26.0, "spread": 6.9}, "perfect crystal": {"r²SCAN": -25.2, "PBEsol": -23.2, "RPBE": -19.7, "spread": 5.5}}, "at_400_C": {"easiest direction": {"r²SCAN": -12.2, "PBEsol": -10.7, "RPBE": -8.4, "spread": 3.8}, "perfect crystal": {"r²SCAN": -8.0, "PBEsol": -6.8, "RPBE": -4.9, "spread": 3.1}}}}, "structures": {"of": "Cu in place of Ni, with one Ni vacancy, at the interface, relaxed in r²SCAN", "cell_A": [[-8.5906, 8.0993, 0.0], [-5.7271, -12.149, 0.0], [-0.0582, 0.4346, 23.472]], "interface_at_z_A": 11.74, "symbols": "Al Al Al Al Al Al Al Al Al Al Al Al Al N N N N N N N N N N N N N N N N N N N N Ta Ta Ta Ta Ta Ta Ta Ta Ta Ta Ta Ta Ta Ta Ta Ta Ta Ta Ta Ta Ni Ni Ni Ni Ni Ni Ni Ni Ni Ni Ni Ni Ni Al Al Al Al Al Al Al Al Al Al Al Al Al Al Al Al Al Al Al Al Al Al Al Al Al Al Al Al Al Al Al Al Al Al Al Al Al Al Al Al Al Al Al Al Al Al Al Al Al Al Al Al Al Al Al Al Al Al Al Al Al Al Al Al Al Ta Ta Ta Ta Ta Ta Ta Ta Ta Ta Ta Ta Ta Ta Ta Ta Ta Ta Ta Ta N N N N N N N N N N N N N N N N N N N N Ta Ta Ta Ta Ta Ta Ta Ta Ta Ta Ta Ta Ta Ta Ta Ta Ta Ta Ta Ta N N N N N N N N N N N N N N N N N N N N Ta Ta Ta Ta Ta Ta Ta Ta Ta Ta Ta Ta Ta Ta Ta Ta Ta Ta Ta Ta Ni Ni Ni Ni Ni Ni Ni Ni Ni Ni Ni Ni Ni Ni Ni Ni Ni Ni Ni Ni Ni Ni Ni Ni Ni Ni Ni Ni Ni Ni Ni Ni Ni Ni Ni Ni Ni Ni Ni Ni Ni Ni Ni Ni Ni Ni Ni Ni Ni Ni Ni Ni Ni Ni Ni Ni Ni Ni Ni Ni Ni Ni Ni Cu", "lowest_form_A": [[3.98, 1.94, 0.38], [3.86, 6.14, 0.37], [6.63, -1.96, 0.76], [6.76, 2.29, 0.41], [6.88, 6.43, 0.41], [6.65, 10.15, 0.38], [9.5, -2.37, 0.36], [9.32, 2.02, 0.49], [9.72, 6.19, 0.52], [3.87, -1.6, 0.38], [12.14, 1.88, 0.44], [12.32, 5.94, 0.4], [9.38, -5.87, 0.36], [4.22, 6.55, 20.05], [7.08, 7.33, 20.07], [3.52, 3.7, 20.08], [6.37, 4.5, 20.1], [9.24, 5.31, 20.11], [2.79, 0.86, 20.07], [5.66, 1.66, 20.1], [8.54, 2.48, 20.09], [11.43, 3.31, 20.09], [7.81, 10.17, 20.08], [4.94, -1.16, 20.11], [7.82, -0.34, 20.09], [10.7, 0.48, 20.05], [4.97, 9.37, 20.08], [9.96, 8.14, 20.08], [7.13, -3.19, 20.1], [9.97, -2.36, 20.05], [12.12, 6.14, 20.08], [9.26, -5.2, 20.05], [5.68, 12.22, 20.07], [3.76, 8.17, 21.52], [6.63, 8.91, 21.55], [3.02, 5.34, 21.52], [5.82, 6.12, 21.52], [8.69, 6.94, 21.54], [2.3, 2.49, 21.53], [5.16, 3.28, 21.54], [8.04, 4.05, 21.6], [10.93, 4.97, 21.6], [1.61, -0.35, 21.52], [4.39, 0.44, 21.56], [7.35, 1.25, 21.55], [10.27, 2.1, 21.53], [13.14, 2.91, 21.53], [3.75, -2.44, 21.5], [6.64, -1.56, 21.6], [9.51, -0.69, 21.48], [5.93, -4.38, 21.54], [8.85, -3.58, 21.54], [8.06, -6.39, 21.52], [2.24, 0.24, 0.31], [2.59, 3.9, 0.33], [5.13, -3.79, 0.32], [5.72, 0.19, 0.23], [5.4, 4.26, 0.3], [5.15, 8.22, 0.25], [7.6, -4.04, 0.21], [8.22, -0.26, 0.26], [8.16, 4.39, 0.48], [8.35, 8.36, 0.34], [10.76, -0.13, 0.26], [10.86, 3.87, 0.51], [13.75, 3.96, 0.28], [3.88, 4.08, 2.38], [12.35, -0.01, 2.37], [6.71, 0.05, 2.48], [6.7, 4.15, 2.46], [6.71, 8.21, 2.38], [0.91, 0.04, 2.36], [9.5, -0.03, 2.41], [9.5, 4.09, 2.52], [9.55, 8.17, 2.46], [3.86, 0.1, 2.4], [12.36, 4.01, 2.44], [6.61, -4.05, 2.47], [9.5, -4.09, 2.4], [3.82, 6.09, 4.4], [12.39, 2.02, 4.45], [6.66, 2.03, 4.53], [6.66, 6.1, 4.49], [6.68, 10.14, 4.42], [0.95, 2.03, 4.4], [9.49, 2.03, 4.53], [9.52, 6.08, 4.54], [3.77, -2.01, 4.53], [3.82, 2.04, 4.43], [6.67, -6.08, 4.49], [6.66, -2.03, 4.52], [9.56, -2.04, 4.46], [3.8, 8.1, 6.42], [12.4, 4.04, 6.45], [6.62, 4.03, 6.56], [6.67, 8.06, 6.47], [0.96, -0.03, 6.43], [9.57, -4.07, 6.42], [9.52, 4.04, 6.56], [9.51, 8.06, 6.57], [3.79, -0.05, 6.5], [3.78, 4.03, 6.47], [6.68, -4.07, 6.5], [6.65, -0.02, 6.54], [9.49, 0.01, 6.45], [12.43, 2.0, 8.47], [6.75, -6.07, 8.52], [6.58, 5.98, 8.56], [6.63, 10.01, 8.54], [0.95, 1.92, 8.5], [9.56, -2.04, 8.48], [9.57, 6.04, 8.58], [3.77, -2.15, 8.57], [3.77, 1.9, 8.54], [3.71, 6.0, 8.49], [6.71, -2.04, 8.55], [6.62, 1.99, 8.59], [9.55, 2.08, 8.55], [12.45, 4.23, 10.52], [6.97, -4.12, 10.53], [6.56, 7.7, 10.6], [0.71, -0.13, 10.44], [9.62, -4.35, 10.53], [9.55, 0.36, 10.56], [9.58, 8.14, 10.58], [3.66, -0.43, 10.57], [3.66, 3.83, 10.58], [3.69, 8.03, 10.21], [6.62, -0.01, 10.58], [6.48, 4.2, 10.59], [9.66, 3.92, 10.57], [3.78, 8.18, 12.83], [6.65, 9.03, 12.93], [3.08, 5.34, 12.9], [5.99, 6.14, 12.89], [8.74, 6.97, 12.9], [2.34, 2.56, 12.88], [5.2, 3.34, 12.91], [8.04, 4.12, 12.9], [10.91, 4.92, 12.87], [1.69, -0.31, 12.88], [4.53, 0.52, 12.9], [7.34, 1.27, 12.9], [10.14, 2.06, 12.86], [13.1, 2.89, 12.85], [3.77, -2.35, 12.88], [6.62, -1.58, 12.91], [9.48, -0.8, 12.95], [5.81, -4.37, 12.9], [8.74, -3.56, 12.9], [8.06, -6.4, 12.76], [4.27, 6.54, 14.33], [7.11, 7.38, 14.38], [3.54, 3.72, 14.37], [6.41, 4.52, 14.37], [9.25, 5.33, 14.35], [2.84, 0.9, 14.34], [5.68, 1.7, 14.37], [8.53, 2.49, 14.35], [11.39, 3.29, 14.31], [7.84, 10.21, 14.35], [4.97, -1.14, 14.35], [7.82, -0.35, 14.37], [10.68, 0.47, 14.32], [4.96, 9.4, 14.33], [9.95, 8.18, 14.37], [7.08, -3.18, 14.36], [9.98, -2.38, 14.37], [12.11, 6.14, 14.3], [9.25, -5.2, 14.32], [5.68, 12.24, 14.29], [3.77, 8.17, 15.74], [6.63, 8.99, 15.78], [3.06, 5.34, 15.77], [5.92, 6.15, 15.78], [8.78, 6.95, 15.78], [2.33, 2.5, 15.76], [5.2, 3.31, 15.78], [8.07, 4.12, 15.78], [10.92, 4.92, 15.76], [1.62, -0.32, 15.75], [4.49, 0.48, 15.78], [7.35, 1.28, 15.78], [10.21, 2.09, 15.76], [13.07, 2.91, 15.74], [3.76, -2.35, 15.78], [6.62, -1.56, 15.78], [9.49, -0.75, 15.78], [5.91, -4.39, 15.77], [8.77, -3.58, 15.77], [8.06, -6.41, 15.72], [4.24, 6.55, 17.2], [7.11, 7.35, 17.22], [3.53, 3.71, 17.21], [6.4, 4.51, 17.23], [9.26, 5.32, 17.22], [2.81, 0.88, 17.21], [5.68, 1.68, 17.23], [8.54, 2.49, 17.22], [11.4, 3.31, 17.2], [7.82, 10.19, 17.21], [4.96, -1.15, 17.23], [7.82, -0.34, 17.22], [10.69, 0.48, 17.2], [4.96, 9.38, 17.2], [9.97, 8.16, 17.22], [7.1, -3.18, 17.22], [9.97, -2.37, 17.21], [12.12, 6.14, 17.2], [9.25, -5.2, 17.2], [5.67, 12.22, 17.19], [3.77, 8.17, 18.64], [6.62, 8.97, 18.66], [3.05, 5.33, 18.64], [5.91, 6.13, 18.66], [8.77, 6.93, 18.67], [2.33, 2.49, 18.65], [5.19, 3.3, 18.67], [8.06, 4.11, 18.68], [10.92, 4.92, 18.67], [1.61, -0.34, 18.64], [4.48, 0.46, 18.67], [7.34, 1.27, 18.67], [10.21, 2.1, 18.65], [13.07, 2.9, 18.65], [3.76, -2.38, 18.66], [6.63, -1.56, 18.68], [9.49, -0.74, 18.64], [5.91, -4.4, 18.66], [8.77, -3.58, 18.65], [8.06, -6.41, 18.64], [2.39, 2.06, 2.35], [10.94, -2.07, 2.35], [5.17, -1.97, 2.58], [5.34, 2.1, 2.43], [5.3, 6.15, 2.38], [5.2, 10.14, 2.38], [8.14, -2.05, 2.54], [8.08, 2.08, 2.54], [8.15, 6.16, 2.5], [2.43, -1.92, 2.38], [10.85, 2.01, 2.51], [10.97, 6.06, 2.54], [8.02, -6.09, 2.41], [2.41, 4.05, 4.39], [10.94, 0.03, 4.41], [5.24, -0.0, 4.49], [5.25, 4.07, 4.47], [5.25, 8.13, 4.38], [13.83, 4.04, 4.43], [8.08, -0.02, 4.49], [8.07, 4.07, 4.55], [8.11, 8.09, 4.47], [2.38, 0.04, 4.39], [10.94, 4.04, 4.51], [5.21, -4.04, 4.52], [8.09, -4.04, 4.45], [10.97, -2.0, 6.43], [10.96, 2.02, 6.48], [5.2, 1.99, 6.51], [5.2, 6.06, 6.49], [5.26, 10.12, 6.46], [8.14, -6.08, 6.46], [8.06, 2.04, 6.56], [8.07, 6.02, 6.57], [2.35, -2.06, 6.54], [2.38, 1.98, 6.45], [10.97, 6.07, 6.53], [5.22, -2.07, 6.56], [8.11, -2.06, 6.51], [10.88, 0.0, 8.37], [11.06, 4.06, 8.52], [5.1, 3.96, 8.56], [5.23, 8.01, 8.42], [13.82, 4.0, 8.4], [8.21, -4.08, 8.45], [8.06, 4.04, 8.61], [8.03, 7.97, 8.62], [2.32, -0.13, 8.5], [2.34, 3.96, 8.49], [5.33, -4.09, 8.59], [5.19, -0.09, 8.58], [8.13, 0.02, 8.56], [11.37, 2.11, 10.68], [11.05, 6.19, 10.63], [4.67, 5.99, 10.78], [5.25, 9.8, 10.66], [8.28, 5.9, 10.62], [7.78, 9.91, 10.71], [2.41, 1.6, 10.58], [10.71, -1.94, 10.68], [5.45, -2.15, 10.66], [5.16, 1.9, 10.67], [7.94, 2.23, 10.64], [8.23, -1.93, 10.64]], "top_of_the_easiest_route_A": [[3.98, 1.94, 0.38], [3.86, 6.14, 0.37], [6.63, -1.96, 0.76], [6.76, 2.29, 0.41], [6.88, 6.43, 0.41], [6.65, 10.15, 0.38], [9.5, -2.37, 0.36], [9.32, 2.02, 0.49], [9.72, 6.19, 0.52], [3.87, -1.6, 0.38], [12.14, 1.88, 0.44], [12.32, 5.94, 0.4], [9.38, -5.87, 0.36], [4.22, 6.55, 20.05], [7.08, 7.33, 20.07], [3.52, 3.7, 20.08], [6.37, 4.5, 20.1], [9.24, 5.31, 20.11], [2.79, 0.86, 20.07], [5.66, 1.66, 20.1], [8.54, 2.48, 20.09], [11.43, 3.31, 20.09], [7.81, 10.17, 20.08], [4.94, -1.16, 20.11], [7.82, -0.34, 20.09], [10.7, 0.48, 20.05], [4.97, 9.37, 20.08], [9.96, 8.14, 20.08], [7.13, -3.19, 20.1], [9.97, -2.36, 20.05], [12.12, 6.14, 20.08], [9.26, -5.2, 20.05], [5.68, 12.22, 20.07], [3.76, 8.17, 21.52], [6.63, 8.91, 21.55], [3.02, 5.34, 21.52], [5.82, 6.12, 21.52], [8.69, 6.94, 21.54], [2.3, 2.49, 21.53], [5.16, 3.28, 21.54], [8.04, 4.05, 21.6], [10.93, 4.97, 21.6], [1.61, -0.35, 21.52], [4.39, 0.44, 21.56], [7.35, 1.25, 21.55], [10.27, 2.1, 21.53], [13.14, 2.91, 21.53], [3.75, -2.44, 21.5], [6.64, -1.56, 21.6], [9.51, -0.69, 21.48], [5.93, -4.38, 21.54], [8.85, -3.58, 21.54], [8.06, -6.39, 21.52], [2.24, 0.24, 0.31], [2.59, 3.9, 0.33], [5.13, -3.79, 0.32], [5.72, 0.19, 0.23], [5.4, 4.26, 0.3], [5.15, 8.22, 0.25], [7.6, -4.04, 0.21], [8.22, -0.26, 0.26], [8.16, 4.39, 0.48], [8.35, 8.36, 0.34], [10.76, -0.13, 0.26], [10.86, 3.87, 0.51], [13.75, 3.96, 0.28], [3.88, 4.12, 2.37], [12.36, 0.03, 2.38], [6.74, 0.1, 2.47], [6.71, 4.2, 2.45], [6.7, 8.24, 2.39], [0.92, 0.07, 2.34], [9.51, 0.03, 2.42], [9.51, 4.14, 2.52], [9.56, 8.22, 2.45], [3.88, 0.13, 2.39], [12.36, 4.06, 2.43], [6.64, -4.0, 2.48], [9.51, -4.05, 2.39], [3.83, 6.17, 4.41], [12.38, 2.13, 4.51], [6.65, 2.11, 4.5], [6.67, 6.19, 4.47], [6.68, 10.21, 4.41], [0.96, 2.12, 4.38], [9.53, 2.12, 4.58], [9.52, 6.17, 4.51], [3.78, -1.93, 4.51], [3.83, 2.11, 4.39], [6.69, -5.96, 4.46], [6.68, -1.94, 4.52], [9.57, -1.95, 4.48], [3.81, 8.29, 6.49], [12.54, 4.27, 6.32], [6.62, 4.13, 6.54], [6.7, 8.18, 6.45], [0.99, 0.11, 6.38], [9.61, -3.92, 6.43], [9.46, 4.12, 6.53], [9.51, 8.16, 6.54], [3.81, 0.06, 6.47], [3.82, 4.16, 6.44], [6.68, -3.96, 6.5], [6.63, 0.05, 6.53], [9.53, 0.15, 6.49], [12.81, 2.0, 8.71], [6.7, -6.01, 8.45], [6.64, 6.03, 8.54], [6.78, 10.08, 8.54], [1.0, 2.09, 8.43], [9.59, -1.91, 8.5], [9.63, 6.03, 8.57], [3.78, -2.07, 8.57], [3.77, 2.0, 8.53], [3.78, 6.13, 8.48], [6.68, -1.97, 8.57], [6.56, 2.04, 8.56], [9.37, 2.08, 8.56], [12.44, 4.22, 10.45], [6.88, -3.82, 10.53], [6.68, 7.67, 10.63], [0.71, -0.09, 10.41], [9.69, -4.01, 10.45], [9.56, 0.34, 10.56], [9.62, 8.12, 10.58], [3.56, -0.26, 10.53], [3.69, 3.86, 10.57], [3.79, 8.07, 10.24], [6.63, -0.01, 10.58], [6.45, 4.31, 10.62], [9.75, 3.94, 10.5], [3.77, 8.15, 12.85], [6.65, 9.0, 12.97], [3.06, 5.32, 12.89], [5.99, 6.13, 12.91], [8.74, 6.96, 12.91], [2.32, 2.54, 12.84], [5.2, 3.32, 12.92], [8.05, 4.1, 12.91], [10.89, 4.9, 12.86], [1.67, -0.35, 12.88], [4.54, 0.49, 12.9], [7.32, 1.25, 12.93], [10.13, 2.04, 12.86], [13.07, 2.85, 12.87], [3.76, -2.36, 12.9], [6.64, -1.62, 12.89], [9.46, -0.83, 12.93], [5.81, -4.4, 12.91], [8.7, -3.59, 12.89], [8.03, -6.48, 12.8], [4.26, 6.52, 14.33], [7.11, 7.36, 14.4], [3.53, 3.7, 14.35], [6.4, 4.51, 14.38], [9.25, 5.32, 14.35], [2.83, 0.88, 14.33], [5.67, 1.68, 14.37], [8.52, 2.48, 14.36], [11.38, 3.27, 14.32], [7.84, 10.19, 14.37], [4.97, -1.16, 14.35], [7.81, -0.37, 14.36], [10.66, 0.45, 14.32], [4.96, 9.37, 14.34], [9.95, 8.17, 14.38], [7.08, -3.2, 14.36], [9.96, -2.4, 14.36], [12.09, 6.11, 14.32], [9.24, -5.23, 14.32], [5.67, 12.19, 14.32], [3.76, 8.15, 15.75], [6.62, 8.97, 15.79], [3.05, 5.32, 15.77], [5.91, 6.13, 15.78], [8.77, 6.94, 15.79], [2.33, 2.48, 15.75], [5.2, 3.3, 15.78], [8.06, 4.1, 15.79], [10.92, 4.91, 15.76], [1.61, -0.34, 15.76], [4.48, 0.46, 15.78], [7.34, 1.26, 15.79], [10.2, 2.08, 15.76], [13.06, 2.89, 15.76], [3.76, -2.37, 15.79], [6.62, -1.57, 15.78], [9.49, -0.76, 15.77], [5.9, -4.41, 15.78], [8.77, -3.6, 15.76], [8.05, -6.43, 15.74], [4.24, 6.54, 17.2], [7.1, 7.34, 17.23], [3.52, 3.7, 17.21], [6.39, 4.5, 17.23], [9.25, 5.31, 17.23], [2.81, 0.86, 17.21], [5.67, 1.67, 17.23], [8.54, 2.48, 17.22], [11.4, 3.3, 17.21], [7.82, 10.18, 17.22], [4.96, -1.16, 17.23], [7.81, -0.36, 17.22], [10.68, 0.46, 17.2], [4.95, 9.37, 17.21], [9.96, 8.15, 17.23], [7.1, -3.19, 17.22], [9.96, -2.38, 17.2], [12.11, 6.12, 17.21], [9.25, -5.22, 17.2], [5.67, 12.21, 17.2], [3.76, 8.16, 18.64], [6.62, 8.96, 18.66], [3.04, 5.32, 18.64], [5.9, 6.12, 18.66], [8.77, 6.93, 18.67], [2.33, 2.49, 18.64], [5.19, 3.29, 18.67], [8.06, 4.1, 18.68], [10.92, 4.92, 18.67], [1.61, -0.35, 18.65], [4.47, 0.46, 18.67], [7.34, 1.27, 18.67], [10.21, 2.09, 18.66], [13.07, 2.9, 18.65], [3.76, -2.38, 18.66], [6.62, -1.57, 18.68], [9.49, -0.75, 18.64], [5.91, -4.4, 18.66], [8.77, -3.58, 18.65], [8.06, -6.42, 18.64], [2.4, 2.08, 2.33], [10.94, -2.01, 2.37], [5.19, -1.93, 2.58], [5.35, 2.14, 2.42], [5.29, 6.18, 2.38], [5.19, 10.18, 2.39], [8.16, -2.0, 2.54], [8.1, 2.14, 2.54], [8.16, 6.21, 2.49], [2.43, -1.89, 2.37], [10.87, 2.08, 2.56], [10.98, 6.14, 2.52], [8.02, -6.04, 2.39], [2.42, 4.12, 4.38], [10.97, 0.09, 4.42], [5.25, 0.08, 4.46], [5.25, 4.15, 4.45], [5.21, 8.23, 4.42], [13.87, 4.12, 4.35], [8.13, 0.09, 4.52], [8.08, 4.14, 4.53], [8.11, 8.18, 4.45], [2.39, 0.11, 4.36], [10.94, 4.16, 4.5], [5.22, -3.94, 4.51], [8.12, -3.95, 4.47], [11.0, -1.82, 6.46], [10.92, 0.2, 8.44], [5.19, 2.09, 6.48], [5.23, 6.2, 6.47], [5.3, 10.25, 6.5], [8.18, -5.91, 6.43], [7.98, 2.1, 6.53], [8.1, 6.12, 6.55], [2.37, -1.92, 6.5], [2.43, 2.12, 6.41], [10.95, 6.17, 6.48], [5.21, -1.98, 6.56], [8.12, -1.94, 6.53], [11.22, 2.99, 7.62], [5.14, 4.05, 8.56], [5.38, 8.06, 8.45], [13.86, 4.16, 8.34], [8.2, -3.95, 8.45], [8.01, 4.07, 8.64], [8.11, 8.0, 8.62], [2.32, -0.0, 8.43], [2.43, 4.11, 8.45], [5.27, -4.05, 8.54], [5.17, -0.01, 8.58], [8.09, 0.04, 8.53], [11.36, 2.1, 10.64], [11.16, 6.24, 10.66], [4.69, 6.02, 10.79], [5.36, 9.78, 10.79], [8.16, -5.88, 10.37], [8.29, -1.85, 10.58], [8.38, 5.87, 10.63], [7.88, 9.93, 10.73], [2.3, 1.73, 10.51], [10.81, -1.82, 10.64], [5.24, -1.99, 10.71], [5.15, 1.91, 10.67], [7.92, 2.31, 10.66]]}, "notes_on_the_results": {"doubts": ["For Cu in place of Ni, with one Ni vacancy, at the interface: in this narrow cell it can travel through its periodic image, by a closed row of displaced atoms or by leaving a part of itself behind, which is no lone defect's route. Such forms, and the hops whose proposed paths do so, were set aside. ", "At the interface a lone Ni vacancy's lowest route passes through antisites in r²SCAN. Those weren't sought systematically beside the guest, so the guest's barrier may be too high, and its values don't compare with that vacancy's."]}, "run_times": ["search for forms and paths on the learned potential PET-MAD, 2 runs (295 atoms): 9,082 to 13,445 s each on 16 vCPUs (AMD EPYC, Intel Xeon).", "r²SCAN relaxations of forms, paths and saddles in the DFT code, 50 runs (295 atoms): 23 to 345 s each on one H100.", "force constants on the learned potential PET-MAD, from which DFT's optimiser starts, 42 runs (295 atoms): 98 to 686 s each on 8 vCPUs (AMD EPYC, AMD EPYC 9755, Intel Xeon).", "search for forms and paths on the learned potential PET-MAD, 15 runs (127 to 295 atoms): 4 to 1,912 s each on 8 vCPUs (AMD EPYC, AMD EPYC 9755, Intel Xeon).", "r²SCAN single point, with a search for lower electronic states, in the DFT code, 17 runs (127 to 295 atoms): 35 to 121 s each on one H100.", "PBEsol stresses of the perfect crystal, for its lattice, in the DFT code (2 atoms): 5 s on 16 vCPUs (AMD EPYC).", "PBEsol single point, with a search for lower electronic states, in the DFT code, 7 runs (127 to 295 atoms): 21 to 56 s each on one H100.", "RPBE stresses of the perfect crystal, for its lattice, in the DFT code (2 atoms): 7 s on 16 vCPUs (AMD EPYC).", "RPBE single point, with a search for lower electronic states, in the DFT code, 7 runs (127 to 295 atoms): 21 to 60 s each on one H100.", "r²SCAN single point, with a search for lower electronic states, in the DFT code, 2 runs (128 to 296 atoms): 31 to 91 s each on one H200.", "PBEsol single point, with a search for lower electronic states, in the DFT code, 2 runs (128 to 296 atoms): 17 to 43 s each on one H200.", "RPBE single point, with a search for lower electronic states, in the DFT code, 2 runs (128 to 296 atoms): 22 to 45 s each on one H200.", "r²SCAN relaxations of forms, paths and saddles in the DFT code, 5 runs (127 atoms): 228 to 558 s each on 8 vCPUs (AMD EPYC 9755)."]}